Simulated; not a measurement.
{"formula": "BaPr2ZnO5", "space_group": "I4/mcm", "property": "surface energy and band edges", "of": {"face": "(1 1 2)", "termination": "half a plane of Zn2O2, with O at 0.20 Å beneath it as cut"}, "method": {"name": "r²SCAN on a slab, with HSE06 for the band edges that are marked so", "program": "our DFT code", "known_error": "In our tests on ten faces, ionisation energies were on average 0.4 eV off in HSE06 and 0.8 in r²SCAN, and up to 1.1 and 1.7 too low (MgO), and seven faces' affinities 0.3 and 0.4 eV off on average, and up to 0.9 and 1.2; the surface energy is untested."}, "notes": ["The cut leaves half of one plane on each side, and a face that ends in a whole plane can have very different values.", "The cut breaks 13.7 Pr–O (2.34 to 2.66 Å), 8.2 Ba–O (2.90 to 2.96 Å) and 2.7 Zn–O (1.95 Å) bonds per nm², for the two new faces together.", "The band edges leave out the 4f levels of Pr, which may really lie in the gap and set the ionisation energy or the affinity.", "The slab is bare and stoichiometric. A learned potential (PET-OMat) chose its cut and starting positions, from which r²SCAN relaxed it, with its middle held. A reconstruction may have been missed.", "The remaining notes are on the crystal's structure and ground state.", "Pr is calculated as trivalent, with its 4f electrons held in the core, so their moment and levels are left out. Its PAW file is pslibrary's, regenerated with an added f projector that was set by agreement with VASP.", "Pr's filled 4f level can really lie above the anions' bands, and narrow the gap greatly.", "The gap in r²SCAN is usually too narrow, unless a real 4f level lies inside it."], "values": {"surface_energy_J_per_m2": 1.08, "ionisation_energy_eV": 4.94, "electron_affinity_eV": 1.49, "ionisation_energy_hse06_eV": 5.6, "electron_affinity_hse06_eV": 1.12, "gap_at_face_eV": 3.45, "tensile_surface_stress_averaged_over_directions_N_per_m": 0.6, "outer_atoms_move_out_from_slab_middle_A": {"O": -0.34, "Zn": -0.29}}, "structure": {"cell": {"a": 6.831, "c": 11.589}, "sites": [["Ba", "4a", 0, 0, 0.25], ["Pr", "8h", 0.1724, 0.6724, 0], ["Zn", "4b", 0, 0.5, 0.25], ["O", "4c", 0, 0, 0], ["O", "16l", 0.144, 0.644, 0.3677]], "relaxed_in": "r²SCAN", "starting_structure": "a calculated one from the Open Quantum Materials Database", "slab": {"atoms": 90, "thickness_A": 18.6, "surface_cell": {"a": 7.54, "b": 9.66, "gamma": 90.0}}}, "ground_state": {"method": "r²SCAN", "program": "our DFT code", "energy_above_hull_meV_per_atom": 0, "magnetic_order_without_4f_moments": "none"}, "run_times": {"this_property": ["The learned potential PET-OMat, first guess at the structure, which DFT may not use (18 atoms): 11 s on 4 vCPUs (AMD EPYC).", "The learned potential PET-OMat, screening and relaxations of candidate slabs, 3 runs (at most 128 atoms): from 2.1 min (1 face) to 12 min (12 faces) on 16 vCPUs (AMD EPYC), summing to 17 min.", "Our DFT code, r²SCAN relaxation in a fixed cell, 8 runs (cell with vacuum): from 39 s (90 atoms, 3 k-points, 5 steps) to 1.8 min (108 atoms, 6 k-points, 6 steps) on 16 vCPUs (AMD EPYC), summing to 9.7 min.", "Our DFT code, r²SCAN single point, 14 runs: from 12 s (36 atoms, 30 k-points) to 1.7 min (144 atoms, 6 k-points, cell with vacuum) on 16 vCPUs (AMD EPYC), summing to 8.5 min.", "Our DFT code, r²SCAN single point, 2 runs (18 atoms): 27 s (63 k-points) and 38 s (66 k-points) on 4 vCPUs (AMD EPYC).", "Our DFT code, r²SCAN single point with band energies, 4 runs (cell with vacuum): from 2.4 min (108 atoms, 6 k-points, bands at 17 k-points) to 3.6 min (144 atoms, 6 k-points, bands at 14 k-points) on 16 vCPUs (AMD EPYC), summing to 11 min.", "Our DFT code, r²SCAN single point with band energies (18 atoms, 3×3×3 k-mesh, bands at 1 k-point): 9 s on 4 vCPUs (AMD EPYC).", "Our DFT code, HSE06 single point with band energies (18 atoms, 3×3×3 k-mesh, bands at 2 k-points): 48 s on 16 vCPUs (AMD EPYC).", "Our DFT code, HSE06 single point, 3 runs (2 k-points, cell with vacuum): from 12 min (72 atoms) to 29 min (90 atoms) on 32 vCPUs (AMD EPYC), summing to 55 min.", "Our DFT code, HSE06 single point (54 atoms, 4 k-points, cell with vacuum): 69 min on 16 vCPUs (AMD EPYC).", "Together these used 60 vCPU-hours.", "These runs were for 4 cuts of its faces together."]}}